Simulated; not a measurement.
{"formula": "CaIr(BO3)2", "space_group": "R-3", "property": "band gap", "method": {"name": "HSE06, without phonons or spin–orbit coupling", "program": "The DFT code (and the DFT code for the ground state's spin–orbit coupling)", "known_error": "In our one test on a magnet of a 4d or 5d metal HSE06's gap was about 2 eV wider than the measured one, and in 44 magnetic insulators of 3d metals it missed by 0.7 eV on average."}, "notes": ["Whether the gap is direct is judged in the zone of the magnetic cell, which is twice as large as the crystal's primitive cell and folds its bands.", "Spin–orbit coupling, which is left out, may change this gap.", "An atomic sphere holds only a third to three quarters of a 4d or 5d ion's spin.", "The remaining notes are on the crystal's structure and ground state.", "The magnetic orders were compared without spin–orbit coupling, which is strong on Ir, and can change which is lowest.", "r²SCAN can choose the wrong magnetic order, or give one to a crystal that really has none."], "caution": "Some of these results are doubtful; see the notes after them.", "values": {"band_gap_eV": 1.79, "gap_type": "indirect", "least_direct_gap_eV": 1.93, "band_gap_with_spin_orbit_eV": null, "sizes_of_the_largest_moments_within_atomic_spheres_μB": {"Ir": 0.54}}, "structure": {"cell": {"a": 4.81, "c": 15.864}, "sites": [["Ca", "3a", 0, 0, 0], ["Ir", "3b", 0, 0, 0.5], ["B", "6c", 0, 0, 0.2363], ["O", "18f", 0.0273, 0.2987, 0.2397]], "relaxed_in": "r²SCAN", "starting_structure": "a calculated one from the Open Quantum Materials Database"}, "ground_state": {"method": "r²SCAN", "program": "The DFT code, and the DFT code for spin–orbit coupling, in r²SCAN's locally collinear form", "energy_above_hull_meV_per_atom": 91, "band_gap_eV": 0.43, "band_gap_with_spin_orbit_eV": 0.54, "magnetic_order": "antiferromagnetic"}, "notes_on_the_results": {"notes": ["HSE06 can hold up moments and open a false gap in a compound of a 4d or 5d metal that is really a metal, as many ruthenates and molybdates are.", "HSE06 with spin–orbit coupling isn't set up here for magnets. The change that the coupling makes in r²SCAN would leave a gap of 1.90 eV, but what it does to this partly filled shell there needn't hold in HSE06.", "The remaining notes are on the crystal's structure and ground state.", "Spin–orbit coupling takes the ground state's largest spin moment from 0.49 to 0.11 μB.", "The two runs' gaps are 0.56 eV with the coupling and 0.45 eV without it, and the gap that is given adds that change to the ground state's own.", "With spin–orbit coupling, Ir's spin density can point many ways within each atom, and r²SCAN has no unique form for that. The run with it takes the locally collinear form, which follows the spin's direction at each point. The gap and Ir's spin can depend strongly on that choice, and on the code. The projected form, which is the DFT code's default and takes only the spin along one axis, tends to give narrower gaps, and the multicollinear form wider ones. None is known to be the most accurate."]}, "run_times": {"this_property": ["HSE06 single point with band energies (20 atoms, 48 k-points, bands at 3 k-points, spin-polarised): 79 s on 16 vCPUs (AMD EPYC)."]}}